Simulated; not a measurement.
{"formula": "CdO", "space_group": "P3m1", "property": "lattice thermal conductivity", "of": {"temperature_K": 600}, "method": {"name": "the phonons' Boltzmann equation with three-phonon, four-phonon and isotope scattering, and wave-like tunnelling between branches, on forces from r²SCAN", "program": "The DFT code, phono3py 4.13 and FourPhonon 1.3, with our own scripts for the force constants", "known_error": "In our tests near 300 K, some in PBEsol, crystals that were too anharmonic for this method or had imaginary modes came out at 0.3 to 4 times the measured value."}, "notes": ["An element's sites are numbered in the order in which the structure lists them.", "Wavevectors q are in the reciprocal axes of the conventional cell.", "The remaining notes are on the crystal's structure and ground state.", "The gap of an oxide of Zn, Cd, In or tetravalent Sn in r²SCAN is often half the real one."], "caution": "Some of these results are doubtful; see the notes after them.", "values": {"conductivity_W_per_m_K": null}, "structure": {"cell": {"a": 3.618, "c": 17.248}, "sites": [["Cd", "1a", 0, 0, 0], ["Cd", "1a", 0, 0, 0.3329], ["Cd", "1a", 0, 0, 0.6662], ["Cd", "1b", "1/3", "2/3", 0.1667], ["Cd", "1b", "1/3", "2/3", 0.4991], ["Cd", "1c", "2/3", "1/3", 0.8329], ["O", "1a", 0, 0, 0.2051], ["O", "1a", 0, 0, 0.5379], ["O", "1a", 0, 0, 0.8716], ["O", "1b", "1/3", "2/3", 0.0389], ["O", "1b", "1/3", "2/3", 0.3713], ["O", "1c", "2/3", "1/3", 0.7051]], "relaxed_in": "r²SCAN", "starting_structure": "a calculated one from the Alexandria database"}, "ground_state": {"method": "r²SCAN", "program": "dft", "energy_above_hull_meV_per_atom": 84, "magnetic_order": "none"}, "notes_on_the_results": {"notes": ["The conductivity isn't settled, since in displacements as large as thermal motion's at 600 K the cubic forces are 36.4% of the harmonic ones, and we trust force constants of the lattice at rest only up to 30%. Its phonons' widths are on average 3.4% of their frequencies. The fitted force constants give no imaginary phonon.", "The solution itself came to 3.90 W/(m K), as a mean over directions. That and the figures below may be far off, and count as no values. In our tests, crystals that were too anharmonic mostly came out at 0.4 to 0.9 times their measured conductivities, but CuI at 4 times. The force constants were fitted to the forces in 118 randomly displaced supercells, without the long-range forces of Born charges, for which the crystal's gap in r²SCAN is too narrow.", "By direction, the solution came to 4.00 W/(m K) in the plane of a and b, and 3.71 along c.", "The heat capacity is 2.43 MJ/(m³ K). In displacements as large as classical thermal motion's, the cubic forces are 36% of the harmonic ones. The strongest bonds set that figure, which says little of a loosely held atom. Over all the modes, most of which carry little heat, the phonons' widths are on average 3.4% of their frequencies, and would be 2.0% without four-phonon scattering. Four-phonon collisions make 30% of the scattering of those that carry the heat.", "Half of the heat is carried by phonons below 63 cm⁻¹, and nine tenths below 148, in a spectrum that reaches 480 and whose widest gap runs from 181 to 323. Half is carried by free paths of over 9.3 nm, in modes that hold 5.2% of the heat capacity. Half is carried by phonons that are faster than 1.6 km/s, and half by those that live longer than 5.2 ps. These medians follow whichever modes still carry the heat, so more scattering can raise them.", "By frequency, in steps of 20 cm⁻¹ from zero, the shares of the heat are 6, 20, 20, 24, 11, 3, 3, 4 and 3%, with 4% above 180. By branch, counted from the lowest at each wavevector, the first 6 carry 7, 9, 5, 8, 12 and 7%, and the other 30 together 51%.", "These are the 8 modes with the largest shares of the heat on this mesh of 675 wavevectors, each with its number of equivalent wavevectors, its frequency, speed and lifetime, and their joint share: branch 5 at q = (1/15, 0, 0), ×6, 32 cm⁻¹, 4.0 km/s, 24 ps, 3.8%; branch 5 at q = (0, 0, 1/3), ×2, 29 cm⁻¹, 4.6 km/s, 43 ps, 3.2%; branch 11 at q = (1/15, 1/15, 1/3), ×12, 63 cm⁻¹, 3.8 km/s, 8.7 ps, 1.8%; branch 6 at q = (0, 1/15, 1/3), ×6, 42 cm⁻¹, 3.6 km/s, 12 ps, 1.4%; branch 6 at q = (1/15, 0, 1/3), ×6, 42 cm⁻¹, 3.5 km/s, 12 ps, 1.2%; branch 2 at q = (1/15, 0, 1/3), ×6, 16 cm⁻¹, 1.9 km/s, 30 ps, 1.0%; branch 14 at q = (1/15, 1/15, 1/3), ×12, 77 cm⁻¹, 3.9 km/s, 5.0 ps, 0.9%; branch 2 at q = (1/15, 0, 0), ×6, 10 cm⁻¹, 1.6 km/s, 37 ps, 0.9%. The modes nearest Γ also stand for the longer waves that the mesh misses, so their shares, and those of the lowest frequencies, depend on the mesh. The four-phonon rates are sampled at random, so the lifetime and share of a mode that is scattered mostly that way can be far off.", "It would be 48% higher without four-phonon scattering, 1% higher with one isotope of each element, and 5% lower by relaxation times, which treat every collision as resisting the flow. Tunnelling between modes gives 10% of it, or 0.39 W/(m K), which is left out of the shares of the heat above. Our own correction for the longest sound waves, which phono3py's mesh samples poorly, gives 6% of the conductivity. In grains of 100 nm, whose walls scatter every phonon, it is 3.34 W/(m K), or 86% as much. That includes 0.39 W/(m K) of tunnelling, which was calculated again with the walls' scattering added to the modes' widths. Of the heat in those grains, tunnelling aside, half is carried below 65 cm⁻¹ and nine tenths below 155, and the lowest three branches carry 20%. With tunnelling, the conductivity within such a grain is 3.49 W/(m K) along a, 3.49 along b and 3.06 along c. Tunnelling isn't calculated again for the mean values without four-phonon scattering and with one isotope of each element, but is held at 0.39 W/(m K).", "By the fitted force constants, the lowest optical mode at Γ is 28 cm⁻¹, moving the atoms mostly perpendicular to c, with 88% of its kinetic energy on Cd (25% on Cd6 and 23% on Cd3) and 12% on O; and the lowest mode of the waves that double the cell, at A, is 14 cm⁻¹, moving the atoms mostly perpendicular to c, with 88% of its kinetic energy on Cd (28% on Cd1 and 22% on Cd6) and 12% on O. Under 40 cm⁻¹ the fit can be off by tens of cm⁻¹, and can hide a weak instability. A mode can be low because its atoms are heavy, so these shares needn't show which atom is held most loosely.", "A separate calculation of its harmonic spectrum, by frozen waves, found no imaginary mode at its own wavevectors.", "The remaining notes are on the crystal's structure and ground state.", "The crystal lies 84 meV per atom above another structure of this formula, a measured one (COD 9006671) in space group Fm-3m."]}, "run_times": {"this_property": ["Drawing of randomly displaced supercells: 2 s on 4 vCPUs (AMD EPYC).", "r²SCAN single point, 122 runs: from 11 s (36 atoms, 32 k-points) to 85 s (60 atoms, 24 k-points) on 16 vCPUs, summing to 60 min.", "phono3py and FourPhonon, phonon Boltzmann transport with three-phonon scattering and randomly sampled four-phonon processes, after a fit of force constants to given forces (12 atoms, 675 three-phonon q-points): 3.4 min on 16 vCPUs (Intel Xeon).", "Together these used 17 vCPU-hours."]}}